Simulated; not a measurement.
{"formula": "NiPdGa2", "space_group": "P2_1", "property": "Bader charges", "method": {"name": "r²SCAN, with Bader's analysis of the density", "program": "our DFT code", "known_error": "In our tests on over 100 crystals, our DFT code's and VASP's mean charges of an element differed by 0.01 e in the median, and by about 0.3 e at most, in perchlorates, where our DFT code's match a calculation with all the electrons."}, "notes": ["A Bader charge is not an oxidation state: in a salt it's usually smaller, and in an alloy it also counts how the atoms share the space.", "Our own script averages the atoms' charges, and gives any maximum of the density on a bond between two like atoms of a non-metal or metalloid to those atoms.", "Electrons between the atoms, as in an electride, count as an atom's unless the density has a maximum there."], "structure": {"cell": {"a": 4.764, "b": 4.771, "c": 4.773, "beta": 90.96}, "sites": [["Ni", "2a", 0.1068, 0, 0.3569], ["Pd", "2a", 0.3897, 0.2173, 0.8582], ["Ga", "2a", 0.0888, 0.5074, 0.1732], ["Ga", "2a", 0.3988, 0.6987, 0.6456]], "relaxed_in": "r²SCAN", "starting_structure": "a calculated one from the Open Quantum Materials Database"}, "values": {"mean_charges_e": {"Ni": -0.25, "Pd": -0.63, "Ga": 0.44}, "mean_basin_volumes_Å3": {"Ni": 12.8, "Pd": 16.6, "Ga": 12.4}}, "ground_state": {"method": "r²SCAN", "program": "our DFT code", "energy_above_hull_meV_per_atom": 37, "magnetic_order": "none"}, "run_times": {"this_property": ["Our DFT code, r²SCAN single point with Bader charges (8 atoms, 880 k-points): 19 s on 16 vCPUs (AMD EPYC)."]}}